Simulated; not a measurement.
{"formula": "MoPdPt", "space_group": "Imm2", "property": "relaxed structure and formation energy", "method": {"name": "r²SCAN", "program": "dft", "known_error": "On alloys and other crystals with few anions or none in our tests, it missed measured formation enthalpies by 0.05 eV per atom and volumes by 1.5% on average. Its competing phases and elements may have used any of our builds. Put on one zero, their energies agreed within 0.13 meV per atom in nine of ten, but about one magnetic run in fifty ended in another state."}, "notes": ["A learned potential took the relaxation's first steps, and DFT finished it. No distortion of lower symmetry was looked for, except any that an order of spins or orbitals brings, so the crystal may be unstable against one.", "The values with spin–orbit coupling rest on a further run, with no atom moved. All the others leave it out.", "The hull is built from a list of measured and predicted phases of these elements, in the same method. Most of those were relaxed by a learned potential and then loosely by DFT, which in a few left the potential's cell as it was.", "In our tests the cohesive energies of 22 transition metals missed by 0.4 eV per atom on average, and a compound carries its elements' errors in proportion.", "The states at the Fermi level are averaged over about 0.1 eV.", "The formation energy is relative to bcc Mo, fcc Pd (ferromagnetic in r²SCAN, unlike the real metal; the moments lower that metal by about 10 meV per Pd atom) and fcc Pt.", "Our list of phases has no other structure of this formula, so none was compared."], "structure": {"cell": {"a": 2.756, "b": 3.942, "c": 8.254}, "sites": [["Mo", "2a", 0, 0, 0], ["Pd", "2a", 0, 0, 0.3337], ["Pt", "2a", 0, 0, 0.6622]], "relaxed_in": "r²SCAN", "before_relaxation": {"source": "a calculated one from the Open Quantum Materials Database", "space_group": "Imm2", "cell": {"a": 2.779, "b": 3.964, "c": 8.307}, "sites": [["Mo", "2a", 0, 0, 0], ["Pd", "2a", 0, 0, 0.3336], ["Pt", "2a", 0, 0, 0.6623]]}}, "values": {"formation_energy_eV_per_atom": -0.258, "energy_above_hull_meV_per_atom": 0, "cohesive_energy_eV_per_atom": 5.39, "band_gap_eV": 0.0, "states_at_fermi_level_per_eV_per_atom": 0.65, "unenhanced_sommerfeld_coefficient_mJ_per_K2_per_mol_of_atoms": 1.54, "density_g_per_cm3": 14.72, "volume_Å3_per_atom": 14.95, "magnetic_order": "none", "formation_energy_with_spin_orbit_eV_per_atom": -0.251, "band_gap_with_spin_orbit_eV": 0.0, "states_at_fermi_level_with_spin_orbit_per_eV_per_atom": 0.65, "dimensions_of_bonding": 3, "is_polar": true, "nearest_neighbours_Å": {"Pd–Pt": 2.71, "Mo–Pt": 2.75}, "neighbours": {"Mo": "5 Pt (4 at 2.75 and 1 at 2.79 Å), 5 Pd (1 at 2.75 and 4 at 2.77 Å) and 2 Mo at 2.76 Å [cuboctahedron]", "Pd": "5 Pt (1 at 2.71 and 4 at 2.79 Å), 5 Mo (1 at 2.75 and 4 at 2.77 Å) and 2 Pd at 2.76 Å [cuboctahedron]", "Pt": "5 Pd (1 at 2.71 and 4 at 2.79 Å), 5 Mo (4 at 2.75 and 1 at 2.79 Å) and 2 Pt at 2.76 Å [cuboctahedron]"}, "lowest_mixture_of_other_formulas": [{"formula": "MoPt", "space_group": "Pmma", "share_of_atoms": 0.5, "formation_energy_eV_per_atom": -0.348, "structure_is_from": "the Materials Project"}, {"formula": "MoPd8", "space_group": "I4/mmm", "share_of_atoms": 0.375, "formation_energy_eV_per_atom": -0.092, "structure_is_from": "Alexandria"}, {"formula": "MoPt2", "space_group": "Immm", "share_of_atoms": 0.125, "formation_energy_eV_per_atom": -0.387, "structure_is_from": "the Materials Project"}], "energy_above_that_mixture_meV_per_atom": -1}, "notes_on_the_results": {"notes": ["The relaxed crystal is itself among the listed phases, one from OQMD.", "No lower state came from starting with parallel or opposed spins."]}, "run_times": {"relaxation_and_ground_state": ["The learned potential PET-MAD, first guess at the structure, which DFT may not use (3 atoms): 10 s on 4 vCPUs (Intel Xeon).", "r²SCAN single point, 12 runs: from 6 s (3 atoms, 960 k-points, light settings) to 28 s (6 atoms, 512 k-points, spin-polarised, light settings) on 4 vCPUs, summing to 2.7 min.", "r²SCAN relaxation (3 atoms, 960 k-points, 5 steps): 15 s on 4 vCPUs (Intel Xeon).", "r²SCAN relaxation (3 atoms, 4,608 k-points, 4 steps): 14 s on 16 vCPUs (AMD EPYC).", "r²SCAN single point with band energies (3 atoms, 960 k-points, bands at 711 k-points): 20 s on 4 vCPUs (Intel Xeon).", "r²SCAN single point with density of states (3 atoms, 3,087 k-points): 27 s on 4 vCPUs (Intel Xeon).", "r²SCAN+SOC single point with density of states (3 atoms, 3,087 k-points): 25 s on 16 vCPUs (AMD EPYC).", "Together these used 26 vCPU-minutes."]}}